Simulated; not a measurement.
{"fragment": "Al(CH3CH(CH2)CH3)F2", "formula": "AlC4H9F2", "abbreviations": {"CH3CH(CH2)CH3": "isobutyl, C4H9"}, "face": "IrAl(110)", "about": "Part of a network of reactions for the thermal atomic layer deposition of IrAl on itself. The slab was cut from the crystal at rev-vdW-DF2's lattice (a = 3.006 Å), and is 6.5 Å thick, with its lowest 50% of atoms held and Al and Ir outermost. In rev-vdW-DF2 it had the lowest surface energy, by only 1 to 3%, of 8 endings of 5 low-index faces that aren't polar, each in its smallest cell, at chemical potentials midway between those of the film's equilibria with its two neighbouring solids. In rev-vdW-DF2's tests of this slab with Cl, CO and an adatom, a finer k-mesh than the energies' moved an energy of adsorption by up to 0.04 eV (2.2%), a wider cell (where the site was the same) by 0.02 eV (1.0%), and more held layers by 0.08 eV (4.1%), where the percentages are of those energies' mean size.", "method": "Plane-wave PAW DFT. rev-vdW-DF2 made the structures and vibrations, from starts that learned potentials proposed, and r²SCAN+rVV10, optB88-vdW and RPBE are single points on those structures. optB88-vdW is close kin to rev-vdW-DF2, so their agreement shows little, and RPBE has no dispersion, so it binds large fragments too weakly. A star marks what is adsorbed. Each fragment is alone in its cell on a clean face, where a film that grows is crowded and rough. Energies are electronic, with no zero-point energy unless they say so. The slab is Al32Ir32, with its lowest 32 atoms held, in a cell of 1.02 nm² by 25 Å, with a dipole correction. Its k-mesh is 2×2 shifted for structures and 3×3 for energies, which are extrapolated from a Gaussian smearing of 0.2 eV. Each energy had a search for lower electronic states. rev-vdW-DF2's also tested for a magnet, and the other methods have spin only where it found one. Free molecules and solids were relaxed in rev-vdW-DF2 too, in cells and meshes of their own, and each method has one cutoff for them and the slab. Atoms count as bonded within 1.22 times the sum of their covalent radii plus 0.1 Å, and hollows of different stacking aren't told apart. Wavenumbers are with the slab held still, so by the reduced mass the stretch of a bond to one of its atoms is too low, by up to about half where that atom is much the lighter.", "search": "The learned potential PET-MAD relaxed 112 starts, which were made by docking it at random sites. It then tried 96 changes to the lowest. Another learned potential relaxed 144 more starts. DFT relaxed 5 of the proposed structures.", "known_errors": ["Against 9 binding energies of H, O and small molecules on Ru, Rh and Ir, derived from measurements, the mean absolute error was 0.33 eV (29% of the mean size) in rev-vdW-DF2, 0.49 (43%) in r²SCAN+rVV10, 0.33 (29%) in optB88-vdW and 0.29 (25%) in RPBE. In rev-vdW-DF2, all of them were too strong. RPBE's error is mostly that of NH₃ and two alkanes, which it binds too weakly or not at all. In rev-vdW-DF2, 7 differences between them of over 0.2 eV (0.61 on average) were 25% off, and 100% had the right sign. So rev-vdW-DF2 missed our pass mark (0.2 eV and 25%, with differences under 50% off and 85% right in sign). Trends between faces are barely tested. No measured case had a halogen, a precursor or a large ligand, or was on Mo or a compound.", "In all 26 whole reactions that were checked against tabulated enthalpies (of metal halides, carbonyls and RuO₄), all four methods put the way from the gaseous precursor to the film too far uphill, by a mean 1.6 to 1.9 eV a molecule (47% to 57% of the mean size). Their spread doesn't show this error, and how it's shared among the steps is unknown.", "A random 75 early fragments were searched again, about three times as hard and from another seed. In rev-vdW-DF2 that found a state over 0.1 eV lower (3% of a mean formation energy) in 6 of them, by at most 0.8 eV. The larger ones among them had had about 50 to 65 starts on PET-MAD, where later ones have 112."], "first_starts_that_became_something_else_on_PET-MAD": {"AlF2* + CH3CH(CH2)CH3*": 1}, "adsorption_energy_eV": {"reaction": "Al(CH3CH(CH2)CH3)F2(g) → Al(CH3CH(CH2)CH3)F2*", "rev-vdW-DF2": -2.21, "r²SCAN+rVV10": -2.49, "optB88-vdW": -2.35, "RPBE": -1.18, "range": "1.31 eV, 64% of their mean size (0.28 eV without RPBE)", "signs": "agree"}, "formation_energy_eV": {"reaction": "Al(solid) + 4 CH4(g) + 2 HF(g) → Al(CH3CH(CH2)CH3)F2* + 4.5 H2(g)", "rev-vdW-DF2": -2.33, "r²SCAN+rVV10": -2.32, "optB88-vdW": -2.77, "RPBE": -0.58, "range": "2.19 eV, 110% of their mean size (0.45 eV without RPBE)", "signs": "agree"}, "desorption": {"about": "Whole, by detailed balance with an ideal gas, assuming that every collision sticks with no barrier, on 15 sites a nm². It may react sooner. The adsorbate's atoms vibrate harmonically on a rigid slab, with imaginary modes and those under 50 cm⁻¹ raised to that, which understates the entropy of what is loosely bound.", "°C": [200, 300, 400], "rev-vdW-DF2_zero_point_change_on_adsorbing_eV": 0.01, "free_energy_of_adsorption_at_10_Pa_eV": {"rev-vdW-DF2": [-0.77, -0.48, -0.19], "r²SCAN+rVV10": [-1.05, -0.76, -0.47], "optB88-vdW": [-0.92, -0.63, -0.34], "RPBE": [0.25, 0.55, 0.83]}, "log10_rate_constant_per_s": {"rev-vdW-DF2": [-4.4, -0.4, 2.3], "r²SCAN+rVV10": [-7.3, -2.8, 0.3], "optB88-vdW": [-5.9, -1.7, 1.3], "RPBE": [6.6, 8.6, 10.0], "range": [13.9, 11.4, 9.7], "range_without_RPBE": [2.9, 2.4, 2.0]}}, "in_rev-vdW-DF2": {"bonded": "Al to 2 Al and 1 Ir; F to 1 Al (×2)", "bonds_to_the_slab_Å": {"Al1–Ir(s)": [2.48], "Al1–Al(s)": [2.86, 2.87], "F15–Al(s)": [1.9], "F16–Al(s)": [1.91]}, "own_bonds_Å": {"Al1–C2": 1.96, "C2–C5": 1.54, "C5–C7": 1.53, "C5–C11": 1.53, "Al1–F15": 1.83, "Al1–F16": 1.83}, "bader_charge_e": -0.3, "bader_charges_e": {"Al1": 2.31, "C2": -0.68, "C5": 0.08, "C7": 0.01, "C11": 0.03, "F15": -0.94, "F16": -0.94}, "work_function_eV": {"clean": 5.22, "with_it": 5.08}, "d_band_centre_of_the_bonded_atoms_when_clean_eV": -1.69, "largest_move_of_a_slab_atom_Å": 0.28, "wavenumbers_cm-1": "26 43 69 90 104 127 168 204 213 241 244 270 295 327 365 384 422 479 495 651 669 801 896 932 939 991 1046 1141 1160 1180 1291 1301 1347 1365 1385 1424 1436 1447 1449 2788 2898 2901 2926 2942 2962 2987 2992 3001", "poses_and_their_eV_above_it_on_the_structures_mesh": [["Al to 2 Al and 1 Ir; F to 1 Al (×2)", 0.0], ["Al to 2 Al and 1 Ir; F to 1 Al (×2)", 0.06], ["Al to 2 Al and 2 Ir; C to 1 Ir; F to 1 Al", 0.24]], "structure_Å": "Al1 0.00 0.00 2.18; C2 -1.00 0.64 3.73; H3 -0.74 1.71 3.87; H4 -0.66 0.12 4.65; C5 -2.53 0.50 3.60; H6 -2.84 0.93 2.62; C7 -2.96 -0.97 3.62; H8 -2.49 -1.55 2.80; H9 -2.66 -1.45 4.57; H10 -4.05 -1.07 3.51; C11 -3.28 1.30 4.68; H12 -4.37 1.21 4.55; H13 -3.02 0.92 5.68; H14 -3.01 2.36 4.64; F15 0.28 -1.81 2.14; F16 1.79 0.39 2.16; Al(s) 0.35 -2.09 0.25; Al(s) 2.11 0.42 0.28; Ir(s) -0.51 0.40 -0.21"}, "run_times": ["a search for a fragment's poses with the learned potential PET-MAD (80 atoms): 415 s on 16 vCPUs (Intel Xeon).", "relaxations with a learned potential, and not DFT (80 atoms): 25 s on one shared H100.", "rev-vdW-DF2 relaxation of a slab, 6 runs (64 to 80 atoms): 18 to 411 s each on 16 vCPUs (AMD EPYC, Intel Xeon).", "rev-vdW-DF2 single point on a slab, with a search for lower electronic states, 3 runs (64 to 80 atoms): 13 to 312 s each on 16 vCPUs (AMD EPYC).", "r²SCAN+rVV10 single point on a slab, with a search for lower electronic states, 2 runs (64 to 80 atoms): 79 to 418 s each on 16 vCPUs (AMD EPYC, Intel Xeon).", "optB88-vdW single point on a slab, with a search for lower electronic states, 2 runs (64 to 80 atoms): 30 to 45 s each on 16 vCPUs (AMD EPYC).", "RPBE single point on a slab, with a search for lower electronic states, 2 runs (64 to 80 atoms): 19 to 124 s each on 16 vCPUs (AMD EPYC, Intel Xeon).", "rev-vdW-DF2 force constants of an adsorbate by finite differences in the DFT code, 3 runs (80 atoms): 263 to 840 s each on 16 vCPUs (AMD EPYC, Intel Xeon)."]}